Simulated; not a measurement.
{"formula": "BaTe2", "space_group": "I4/mcm", "property": "refractive index and optical absorption", "method": {"name": "r²SCAN+rVV10 by independent particles, moved to HSE06's gap, without excitons, local fields, phonons or spin–orbit coupling", "program": "dft", "known_error": "In our tests on 54 crystals with direct gaps over 1.2 eV, it missed the refractive index measured below the gap by 3% on average, while Abbe numbers were about a quarter too high, and absorption near the edge was often only half the measured."}, "notes": ["Local fields, which are strong in a molecule or a molecular ion, would lower the index most along its bonds, and can halve the birefringence. If p, d or f levels of Te form a band edge, spin–orbit coupling mixes them, which can brighten a weak or forbidden transition, though not one that parity forbids, and can shrink the spread between polarisations.", "The onsets share the error of HSE06's gap. In our tests on 150 semiconductors to which it gave 1 to 4 eV, HSE06 missed the measured gap by 0.3 eV on average, and was up to about 1 eV too narrow in ionic ones.", "Coordinates of k are in the reciprocal axes of the conventional cell.", "The remaining notes are on the crystal's structure and ground state.", "Without spin–orbit coupling, a narrow gap in r²SCAN+rVV10 of a compound of Sb, Te, Hg or Tl can be too wide as well as too narrow."], "caution": "Some of these results are doubtful; see the notes after them.", "values": {"refractive_index_at_long_wavelengths": 2.73, "electronic_permittivity": 7.46, "refractive_index_at_589_nm": 3.3, "refractive_index_at_589_nm_by_polarisation": {"across c": 3.58, "along c": 2.66}, "birefringence_at_long_wavelengths": 0.531, "birefringence_at_589_nm": 0.923, "abbe_number": null, "onset_of_direct_absorption_at_1_per_μm_eV": 2.01, "onset_above_band_gap_eV": 0.89, "onset_of_direct_absorption_at_10_per_μm_eV": 2.33, "direct_absorption_at_589_nm_per_μm": 1.7, "efficiency_of_an_ideal_solar_cell_0.5_μm_thick_by_direct_absorption_percent": 10.4}, "structure": {"cell": {"a": 7.204, "c": 8.925}, "sites": [["Ba", "4a", 0, 0, 0.25], ["Te", "8h", 0.1368, 0.6368, 0]], "relaxed_in": "r²SCAN+rVV10", "starting_structure": "a calculated one from the Materials Project"}, "ground_state": {"method": "r²SCAN+rVV10", "program": "dft", "energy_above_hull_meV_per_atom": 0, "magnetic_order": "none"}, "notes_on_the_results": {"notes": ["Every transition is moved up by 0.44 eV, which makes the least direct gap 1.95 eV, as in HSE06. The band gap in HSE06 is 1.12 eV, and without phonons nothing is absorbed between the two.", "The transition across r²SCAN+rVV10's least direct gap, at a point near k = (0.23, 0.23, 0), is weak: its Kane energy 2|p|²/m is 0.35 eV, as a mean over polarisations (0.52 across c and 0.00 along c). The first transition at that point whose mean Kane energy is 1 eV or more lies 1.18 eV higher.", "Some polarisation reaches 1 per μm at 1.99 eV, and at 2.26 eV all of them do, a spread of 0.28 eV. By axis, it is first reached at 1.99 eV across c and 2.26 eV along c.", "Up to 9 eV, the mean ε₂, smoothed, has peaks of 5.1 at 2.6 eV, 14 at 3.6 eV and 9.1 at 6.1 eV.", "Light of 589 nm lies above the direct gap, so the index there is the real part of a complex one, which we haven't tested and which can change fast with the wavelength. The mean index rises by 0.2885 from 656 to 486 nm, for an Abbe number of 8.0, which doesn't count, since the crystal absorbs at or near those wavelengths.", "Sunlight (AM1.5G) offers 43.8 mA/cm² above the band gap of 1.12 eV, of which a film 500 nm thick on a mirror, with no reflection at its front, absorbs 14.2. With only the radiative loss of a perfect absorber with that gap, a film's efficiency would be 10.4%. That counts only direct absorption. With so indirect a gap a real film also absorbs with a phonon's help, as silicon does, and could be far more efficient.", "Spin–orbit coupling, which is left out, narrows the least direct gap by 0.09 eV, and may move the onsets by as much.", "The remaining notes are on the crystal's structure and ground state.", "Learned potentials relaxed some other structures of this formula and put them higher, and DFT didn't calculate them, so one may still be lower."]}, "run_times": {"this_property": ["HSE06 single point with band energies (6 atoms, 75 k-points, bands at 5 k-points): 45 s on 16 vCPUs (AMD EPYC).", "r²SCAN+rVV10 single point with independent-particle optics, 2 runs (6 atoms, 144 k-points): 17 s (1 k-point for the optics, 24 empty bands) and 2.0 min (50 empty bands) on 4 vCPUs (AMD EPYC).", "Together these used 21 vCPU-minutes."]}}